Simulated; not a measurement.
{"formula": "CsF", "space_group": "Fm-3m", "property": "surface energy and band edges", "of": {"face": "(1 1 0)", "termination": "CsF, with CsF at 2.12 Å beneath it as cut"}, "method": {"name": "r²SCAN on a slab, with HSE06 for the band edges that are marked so", "program": "dft", "known_error": "In our tests on ten faces, ionisation energies were on average 0.4 eV off in HSE06 and 0.8 in r²SCAN, and up to 1.1 and 1.7 too low (MgO), and seven faces' affinities 0.3 and 0.4 eV off on average, and up to 0.9 and 1.2; the surface energy is untested."}, "notes": ["The band edges are the crystal's own, and leave out the face's states in the gap.", "The cut breaks 15.7 Cs–F (3.01 Å) bonds per nm², for the two new faces together.", "The slab is bare and stoichiometric. A learned potential (PET-OMat) chose its cut and starting positions, from which r²SCAN relaxed it, with its middle held. A reconstruction may have been missed.", "The remaining notes are on the crystal's structure and ground state.", "The gap of a halide in r²SCAN is typically 25 to 35% too narrow, by our tests."], "caution": "Some of these results are doubtful; see the notes after them.", "structure": {"cell": {"a": 6.012}, "sites": [["Cs", "4a", 0, 0, 0], ["F", "4b", 0.5, 0.5, 0.5]], "relaxed_in": "r²SCAN", "starting_structure": "a measured one from the Crystallography Open Database", "slab": {"atoms": 20, "thickness_A": 21.3, "surface_cell": {"a": 4.25, "b": 6.01, "gamma": 90.0}}}, "values": {"surface_energy_J_per_m2": 0.3, "ionisation_energy_eV": 5.81, "electron_affinity_eV": -0.33, "ionisation_energy_hse06_eV": 6.79, "electron_affinity_hse06_eV": -0.47, "filled_surface_states_above_valence_top_eV": 0.33, "tensile_surface_stress_averaged_over_directions_N_per_m": 0.3, "outer_atoms_move_out_from_slab_middle_A": {"Cs": -0.04, "F": -0.2}}, "ground_state": {"method": "r²SCAN", "program": "dft", "energy_above_hull_meV_per_atom": 0, "magnetic_order": "none"}, "notes_on_the_results": {"notes": ["The slab's lowest empty level lies 0.6 eV below the crystal's conduction band. It isn't counted as a state of the face, since it is bound by under 0.7 eV, if at all, and so probably spreads into the vacuum.", "The gap is wider than any in our tests, so the band edges may be off by more than in those.", "Another cut of this face gives 0.23 J/m²."]}, "run_times": {"this_property": ["The learned potential PET-OMat, first guess at the structure, which DFT may not use (2 atoms): 9 s on 4 vCPUs (AMD EPYC).", "The learned potential PET-OMat, screening and relaxations of candidate slabs, 3 runs (at most 128 atoms): from 29 s (1 face) to 92 s (8 faces) on 16 vCPUs (AMD EPYC), summing to 2.6 min.", "r²SCAN relaxation in a fixed cell, 3 runs (cell with vacuum): from 11 s (14 atoms, 16 k-points, 2 steps) to 16 s (14 atoms, 12 k-points, 3 steps) on 4 vCPUs (AMD EPYC), summing to 39 s.", "r²SCAN relaxation in a fixed cell, 7 runs (cell with vacuum): from 12 s (20 atoms, 12 k-points, 4 steps) to 46 s (64 atoms, 6 k-points, 4 steps) on 16 vCPUs (AMD EPYC), summing to 2.5 min.", "r²SCAN single point, 14 runs: from 5 s (2 atoms, 200 k-points) to 30 s (48 atoms, 2 k-points, cell with vacuum) on 4 vCPUs (AMD EPYC), summing to 3.0 min.", "r²SCAN single point, 6 runs (cell with vacuum): from 12 s (24 atoms, 16 k-points) to 37 s (64 atoms, 8 k-points) on 16 vCPUs (AMD EPYC), summing to 2.1 min.", "r²SCAN single point with band energies, 2 runs: 4 s (2 atoms, 5×5×5 k-mesh, bands at 1 k-point) and 21 s (14 atoms, 25 k-points, bands at 23 k-points, cell with vacuum) on 4 vCPUs (AMD EPYC).", "r²SCAN single point with band energies, 4 runs (cell with vacuum): from 19 s (20 atoms, 20 k-points, bands at 26 k-points) to 76 s (64 atoms, 8 k-points, bands at 14 k-points) on 16 vCPUs (AMD EPYC), summing to 2.5 min.", "HSE06 single point with band energies (2 atoms, 5×5×5 k-mesh, bands at 1 k-point): 6 s on 16 vCPUs (AMD EPYC).", "HSE06 single point, 5 runs (cell with vacuum): from 9 s (10 atoms, 9 k-points) to 40 s (48 atoms, 2 k-points) on 16 vCPUs (AMD EPYC), summing to 1.8 min.", "Together these used 3.4 vCPU-hours.", "These runs were for 5 cuts of its faces together."]}}